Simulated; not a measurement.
{"formula": "PbPa2MoO8", "space_group": "Cmmm", "property": "band gap", "method": {"name": "HSE06, without phonons or spin–orbit coupling", "program": "dft", "known_error": "In our one test on a magnet of a 4d or 5d metal HSE06's gap was about 2 eV wider than the measured one, and in 44 magnetic insulators of 3d metals it missed by 0.7 eV on average."}, "notes": ["Whether the gap is direct is judged in the zone of the magnetic cell, which is twice as large as the crystal's primitive cell and folds its bands.", "Spin–orbit coupling, which is left out, may change this gap.", "The remaining notes are on the crystal's structure and ground state.", "Few compounds of Pa have been made, so a missing competing phase is likelier than usual.", "r²SCAN can choose the wrong magnetic order, or give one to a crystal that really has none."], "structure": {"cell": {"a": 7.009, "b": 7.196, "c": 7.122}, "sites": [["Pb", "2a", 0, 0, 0], ["Pa", "4l", 0, 0.5, 0.2561], ["Mo", "2d", 0, 0, 0.5], ["O", "4i", 0, 0.3292, 0], ["O", "4j", 0, 0.3032, 0.5], ["O", "8o", 0.1961, 0, 0.2949]], "relaxed_in": "r²SCAN", "starting_structure": "a calculated one from the Alexandria database"}, "values": {"band_gap_eV": 2.03, "gap_type": "indirect, but nearly direct", "least_direct_gap_eV": 2.05, "band_gap_with_spin_orbit_eV": null}, "ground_state": {"method": "r²SCAN", "program": "dft", "energy_above_hull_meV_per_atom": 168, "band_gap_eV": 0.73, "band_gap_with_spin_orbit_eV": 0.72, "magnetic_order": "antiferromagnetic"}, "notes_on_the_results": {"notes": ["HSE06 with spin–orbit coupling isn't set up here for magnets. The change that the coupling makes in r²SCAN would leave a gap of 2.02 eV, but what it does to this partly filled shell there needn't hold in HSE06."]}, "run_times": {"this_property": ["HSE06 single point with band energies (24 atoms, 3×3×3 k-mesh, bands at 7 k-points, spin-polarised): 5.5 min on 16 vCPUs (Intel Xeon)."]}}